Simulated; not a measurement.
{"formula": "SeO2", "space_group": "Pmc2_1", "property": "Seebeck coefficient against doping and temperature", "of": {"carriers": "electrons"}, "method": {"name": "Boltzmann equation at a constant relaxation time, on HSE06's bands with spin–orbit coupling, as our own script fitted them to its levels and r²SCAN's", "program": "The DFT code and BoltzTraP2 26.3.1"}, "notes": ["BoltzTraP2 interpolated the bands from 256 k-points that symmetry leaves distinct, and misses further points near the edges by about 1 meV.", "Each mass is that of one parabolic band with as many electrons and the same conductivity or Seebeck coefficient.", "The values without an axis are for grains of all orientations side by side.", "While one sign of carrier conducts, the coefficient depends on how the relaxation time changes with energy, and not on its length. The second set of values has scattering in proportion to the density of states, which in doped crystals missed measurements by more, nearly always falling short, and sometimes had the wrong sign.", "Doping only moves the Fermi level in the static crystal's bands, which is crude at 10²¹ per cm³. Phonon drag and polarons are left out, and whether the crystal can be so doped or so heated isn't calculated.", "The remaining notes are on the crystal's structure and ground state.", "The gap in r²SCAN+rVV10 is typically 20 to 30% too narrow, by our tests."], "caution": "Some of these results are doubtful; see the notes after them.", "values": {"net_doping_per_cm3": [1e+18, 1e+19, 1e+20, 1e+21], "seebeck_coefficient_microvolt_per_K": {"300 K": [-618, -421, -228, -72], "600 K": [-710, -512, -316, -141], "900 K": [-772, -574, -376, -190]}, "seebeck_coefficient_with_scattering_by_density_of_states_microvolt_per_K": {"300 K": [-560, -364, -185, -15], "600 K": [-648, -450, -254, -65], "900 K": [-702, -503, -306, -114]}, "seebeck_coefficient_by_axis_microvolt_per_K": {"a": {"300 K": [-622, -424, -230, -68], "600 K": [-706, -508, -311, -134], "900 K": [-765, -566, -369, -182]}, "b": {"300 K": [-597, -400, -213, -82], "600 K": [-711, -513, -319, -151], "900 K": [-779, -581, -384, -200]}, "c": {"300 K": [-630, -432, -240, -105], "600 K": [-754, -556, -362, -193], "900 K": [-822, -624, -427, -239]}}, "conductivity_over_relaxation_time_1e18_per_ohm_m_s": {"300 K": [0.026, 0.26, 2.6, 23], "600 K": [0.022, 0.22, 2.1, 18], "900 K": [0.016, 0.16, 1.5, 13]}, "conductivity_over_relaxation_time_by_axis_1e18_per_ohm_m_s": {"a": {"300 K": [0.062, 0.63, 6.3, 55], "600 K": [0.052, 0.52, 5.1, 41], "900 K": [0.036, 0.36, 3.6, 30]}, "b": {"300 K": [0.012, 0.12, 1.1, 9.6], "600 K": [0.0091, 0.091, 0.89, 7.6], "900 K": [0.0067, 0.067, 0.66, 5.8]}, "c": {"300 K": [0.0043, 0.043, 0.44, 4.7], "600 K": [0.0044, 0.044, 0.44, 4.4], "900 K": [0.004, 0.04, 0.4, 3.9]}}, "fermi_level_above_the_conduction_band_bottom_eV": {"300 K": [-0.12, -0.06, 0.01, 0.13], "600 K": [-0.3, -0.18, -0.06, 0.09], "900 K": [-0.52, -0.34, -0.16, 0.04]}, "conductivity_mass_in_electron_masses": {"300 K": [1.1, 1.1, 1.1, 1.2], "600 K": [1.3, 1.3, 1.3, 1.6], "900 K": [1.8, 1.8, 1.8, 2.1]}, "seebeck_mass_in_electron_masses": {"300 K": [2.6, 2.6, 2.6, 2.5], "600 K": [2.7, 2.7, 2.7, 2.8], "900 K": [2.9, 2.9, 2.9, 2.9]}, "highest_power_factor_over_relaxation_time_1e10_W_per_m_K2_s": {"300 K": 16, "600 K": 36, "900 K": 48}, "doping_at_that_power_factor_per_cm3": {"300 K": 3e+20, "600 K": 8e+20, "900 K": 1e+21}, "seebeck_coefficient_at_that_power_factor_microvolt_per_K": {"300 K": -156, "600 K": -158, "900 K": -190}, "gap_of_these_bands_eV": 5.17}, "structure": {"cell": {"a": 5.082, "b": 4.487, "c": 7.329}, "sites": [["Se", "2a", 0, 0.1265, 0], ["Se", "2b", 0.5, 0.2542, 0.3788], ["O", "2a", 0, 0.2679, 0.205], ["O", "2b", 0.5, 0.3906, 0.9222], ["O", "4c", 0.2506, 0.1493, 0.5427]], "relaxed_in": "r²SCAN+rVV10", "starting_structure": "a calculated one from the Materials Project"}, "ground_state": {"method": "r²SCAN+rVV10", "program": "dft", "energy_above_hull_meV_per_atom": 0, "magnetic_order": "none"}, "notes_on_the_results": {"notes": ["The bands are r²SCAN's, corrected by a fit to HSE06's own levels at 54 k-points. Near the edges the fit misses a point that is left out of it by about 10 meV, on average.", "The bands have a gap of 5.17 eV, against a gap of 4.14 eV in r²SCAN with spin–orbit coupling.", "Within 0.3 eV of their bottom, the conduction bands have minima at a point near k = (0, 0.13, 0) (2 valleys, with one spin), at a point near k = (0, 0.12, 0) (2 valleys, with one spin, 0.03 eV higher), at the zone-boundary point k = (0, 0, 0.5) (one valley, 0.07 eV higher), at the zone-boundary point k = (0.5, 0.5, 0) (one valley, 0.14 eV higher) and further off at other points. Here k is in the reciprocal axes of the conventional cell. Valleys with a barrier of under 15 meV between them count as one. Where the coupling parts the spins, a valley that is named for a point may lie beside it.", "The highest power factor is sought among the dopings of 10¹⁷ to 10²¹ per cm³ that give the coefficient the carriers' own sign, and leave the Fermi level within 0.5 eV of the gap. At 900 K it is still rising at one of those limits."], "on_the_method": {"known_error": "In our only tests with gaps over 1 eV in r²SCAN, on three oxides and TiCoSb, whose gaps reach 2.2 eV, it fell short of all 14 measured coefficients, typically by a third."}}, "run_times": {"this_property": ["r²SCAN single point, 2 runs (12 atoms): 5 s (72 k-points) and 14 s (240 k-points) on 4 vCPUs.", "r²SCAN single point with band energies, 2 runs (12 atoms, 72 k-points): 13 s (bands at 91 k-points) and 14 s (bands at 21 k-points) on 4 vCPUs.", "r²SCAN+SOC single point with band energies, 7 runs (12 atoms, 72 k-points): from 11 s (bands at 4 k-points) to 34 s (bands at 78 k-points) on 16 vCPUs (AMD EPYC), summing to 2.6 min.", "Gaussian-process model of a hybrid's correction to the bands, 4 runs: 2 to 3 s each on 4 vCPUs (AMD EPYC), summing to 11 s.", "HSE06+SOC single point with band energies, 3 runs (12 atoms, 24 k-points, light settings): from 2.0 min (bands at 13 k-points) to 2.5 min (bands at 18 k-points) on 16 vCPUs (AMD EPYC), summing to 6.7 min.", "BoltzTraP2, band interpolation and Boltzmann transport (12 atoms, 26 bands, 256 irreducible k-points): 11 s on 4 vCPUs (AMD EPYC).", "BoltzTraP2, band interpolation and search for valleys (12 atoms, 26 bands, 256 irreducible k-points): 4 s on 4 vCPUs (AMD EPYC).", "Together these used 2.5 vCPU-hours."]}}